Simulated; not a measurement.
{"formula": "ZrSiO4", "space_group": "I4_1/amd", "property": "point defect", "of": {"defect": "Zr vacancy"}, "method": {"name": "HSE06 supercell at one k-point, with the atoms relaxed from where r²SCAN left them after a search in PBEsol, and corrected for its size, with r²SCAN's changes of energy in a larger supercell of 252 atoms", "program": "VASP 6.6.1, with our DFT code for the band gap and the permittivities, and pydefect 0.10.1 for the correction", "known_error": "This sort of defect wasn't checked systematically, but donors' levels deeper than 0.1 eV were 0.3 eV from measured ones on average, and anion vacancies' 0.5 eV; it binds localised holes less deeply than our study in r²SCAN, by up to 2 eV in the widest gaps; those tests had no larger supercell and no relaxation in the hybrid."}, "notes": ["Charges from +4 to −4 were calculated, in a supercell of 96 atoms whose images lie 11.1 Å apart. There, at one mean-value k-point, away from Γ, VASP relaxed 57 defect structures with PBEsol, and then, with r²SCAN, the best at each charge that the defect held. A relaxation stops, often at its first step in the second functional, once it is predicted to gain under 4 meV more in the first or 8 meV in the second, and that gain is counted. One that runs out of steps may have up to 50 meV left. The size correction (after Kumagai and Oba) uses a static permittivity of 11.9 to 12.6 by axis.", "The remaining notes are on the crystal's structure and ground state.", "The gap in r²SCAN is typically 20 to 30% too narrow, by our tests."], "caution": "Some of these results are doubtful; see the notes after them.", "structure": {"origin_choice": 2, "cell": {"a": 6.624, "c": 5.989}, "sites": [["Zr", "4a", 0, 0.75, 0.125], ["Si", "4b", 0, 0.25, 0.375], ["O", "16h", 0, 0.066, 0.1959]], "relaxed_in": "r²SCAN", "starting_structure": "a measured one from the Crystallography Open Database"}, "values": {"stable_charges": null, "transition_levels": null}, "ground_state": {"method": "r²SCAN", "program": "our DFT code", "energy_above_hull_meV_per_atom": 0, "magnetic_order": "none"}, "notes_on_the_results": {"notes": ["VASP then relaxed the perfect cell and ten of the defect's structures in HSE06, on the same lattice. The perfect cell's atoms moved by up to 0.01 Å, which gained 0.01 eV, and the defect's structures were given the same moves beforehand. The valence-band top is the perfect cell's highest level, moved by r²SCAN's step from its k-point to the true top, and the gap of 6.4 eV is HSE06's by our DFT code.", "With r²SCAN, VASP also relaxed the states that are stable or nearly so in a larger supercell, of 252 atoms whose images lie 14.5 Å apart, and corrected them likewise. That changed their energies by −0.05 eV at +2, +0.13 eV at 0, +0.09 eV at −2, +0.12 eV at −3 and +0.16 eV at −4. HSE06 wasn't run in that cell, and its energies at those charges are given the same changes.", "Its levels in HSE06 aren't settled, since not every run finished soundly.", "Counting from the valence-band top, the study from r²SCAN's energies, in the same gap, has (+2/0) unsettled at 0.48 eV; (0/−2) unsettled at 1.50 eV; (−2/−3) unsettled at 1.60 eV; (−3/−4) at 2.40 eV. That study's energy at a charge of −3 isn't plain r²SCAN's, whose self-interaction tends to spread a carrier. The trapped hole's energy is taken from its orbital, as calculated in the same structure without that carrier. Not all of that study's levels are settled.", "These further numbers aren't settled. By HSE06's own states, at +3, +2, +1, 0, −1, −2, −3 and −4, (+3/+1) lies 0.37 eV above the valence-band top, (+1/0) lies 1.07 eV above the valence-band top, (0/−1) lies 1.27 eV above the valence-band top, (−1/−2) lies 1.58 eV above the valence-band top, the metastable (−3/−4) lies 1.89 eV above the valence-band top and (−2/−4) lies 2.08 eV above the valence-band top."]}, "run_times": {"this_property": ["Our DFT code, r²SCAN single point (12 atoms, 4×4×4 k-mesh): 5 s on 4 vCPUs (AMD EPYC).", "Our DFT code, HSE06 single point with band energies (12 atoms, 45 k-points, bands at 5 k-points): 21 s on 16 vCPUs (AMD EPYC).", "Our DFT code, r²SCAN single point with band energies (12 atoms, 192 k-points, bands at 4 k-points): 8 s on 4 vCPUs (AMD EPYC).", "Our DFT code, r²SCAN DFPT Γ-point phonons, permittivity and Born charges with their ground state (12 atoms, 4×4×4 k-mesh, further k-points of its own for the field's response): 8 s on 16 vCPUs (AMD EPYC).", "pydefect, finite-size charge corrections, 71 runs: 2 to 4 s each on 4 vCPUs, summing to 2.8 min.", "Its runs, timed or not, include those on the perfect crystal, and the semilocal search for the defect's structures."]}}